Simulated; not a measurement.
{"material": "amorphous SiO₂/largely crystalline HfO₂ with an oxide layer of 75% La and 25% B", "family": "dipole layers between amorphous silica and largely crystalline hafnia", "design": {"dopant": "B", "codopant": "La", "share": 75}, "added_cations_1e14_per_cm2": {"B": 1.81, "La": 5.44}, "method": "Learned potentials made this structure. NEP89 quenched the two films, and PET-MAD relaxed them, and then, with every mass set to 25 u, melted the middle of the stack at 5000 K, held it at 3200 K for 4.5 ps, cooled it to 1400 K in 9 ps and then to 100 K, and relaxed it. r²SCAN at 500 eV (PAW, Γ point, dipole correction) then relaxed it for up to 12 steps, towards 0.12 eV/Å. Atoms tagged 0 stayed where the potentials put them, and those tagged 2 moved as one body. The undoped stacks' and crystalline oxides' values were calculated beforehand in the DFT code, with the same PAW files. A threshold shift is the vacuum step of a blank, which is the same stack with a layer of HfO₂, less this stack's.", "check_against_measurements": "This method missed its check: for six elements, differences between mean shifts were 0.32 V off, where 0.25 was allowed and predicting no change gives 0.44. That supports a large change's direction, and not its size. The other quantities are unchecked.", "limits": "There is no silicon channel, gate metal or fixed charge, and the layer was put at the interface by hand. The potentials have no explicit long-range electrostatics. PET-MAD's energies favour large dipoles more than r²SCAN's do, so it probably exaggerates differences between layers. The slab's free faces can set its gap. The melt's height is fixed by an assumed volume for each oxide, which the added thickness mostly repeats.", "note": "This is one small glass. Its step scatters from glass to glass by 0.6 to 1.2 V, depending on the layer, so only the mean of many is a prediction. A state's shares are as the DFT code divides it among the atoms, and another division would give other shares.", "zero_of_the_shifts": "The blank only adds HfO₂ to HfO₂, which should shift nothing, yet its vacuum step lies 0.26 ± 0.05 V from that of the stack with no layer, for an unknown cause. So the zero of these shifts is unsure by about that much, and those from the blank were mostly more negative than the measured ones.", "threshold_shift_of_all_cells_V": {"mean": -0.609, "standard_error": 0.068, "cells": 127, "mean_from_the_stack_with_no_layer": -0.345}, "r2SCAN": {"vacuum_step_hafnia_less_silica_eV": -1.271, "slab_gap_eV": 4.023, "highest_filled_state_shares": {"O": 0.9, "Si": 0.01, "Hf": 0.01, "La": 0.08, "B": 0.0}, "lowest_empty_state_shares": {"O": 0.42, "Si": 0.0, "Hf": 0.5, "La": 0.09, "B": 0.0}, "threshold_shift_V": 0.295, "largest_force_left_eV_per_angstrom": 0.26, "dopants": {"B": {"effective_coordination_number": 2.93, "oxygen_bond_angstrom": 1.375, "share_of_its_oxygens_on_Si": 0.5, "share_of_its_oxygens_on_Hf": 0.17}, "La": {"effective_coordination_number": 5.64, "oxygen_bond_angstrom": 2.441, "share_of_its_oxygens_on_Si": 0.14, "share_of_its_oxygens_on_Hf": 0.75}}, "Si_O_Si_bridges": 45, "oxygens_on_one_Si": 6, "O_O_bonds": 0}, "structure_from_the_learned_potentials": {"cell_angstrom": [10.5, 10.5, 29.0], "elements": "O O O O O O Si O Si Si Si O O O O O Si Si Si O O O O O O Si Si Si O O O Si O O O O Si O O O O Si O O O O Si Si O O Si Si O O Si O O O O O Si Si Si Si O O O Si O O O Si O O Hf O O Hf O Hf O O O Hf O Hf O O O O Hf O Hf Hf Hf Hf O O O O O O Hf O O O Hf O Hf O O O O Hf O O Hf Hf O O O Hf O O Hf O Hf O O O Hf Hf O O O Hf Hf O O O O Hf O O O O O La O La La O O O O La B O B O O La O La", "tags": "10111001101101000101001001100010000101111001000010001111001111100101010121112212222122111221211121121122211112112222121221122112211122122111222111111111111111111111", "positions_angstrom": [[7.7, 0.216, 9.892], [5.072, 6.774, 6.304], [5.271, 6.606, 9.919], [7.973, 2.754, 9.457], [1.942, 8.111, 11.514], [7.881, 7.636, 5.967], [1.552, 8.604, 6.31], [7.598, 7.563, 10.735], [4.177, 5.462, 9.611], [4.148, 9.952, 6.142], [8.602, 3.204, 12.425], [3.009, 5.891, 10.612], [2.979, 3.093, 6.212], [4.562, 2.206, 12.09], [3.766, 5.393, 8.034], [9.77, 1.144, 8.399], [4.413, 2.364, 6.443], [7.384, 0.338, 11.513], [8.202, 1.289, 8.803], [4.521, 3.979, 10.164], [1.189, 4.68, 7.793], [5.832, 3.13, 6.135], [1.064, 10.37, 12.385], [2.469, 7.542, 7.174], [9.342, 5.638, 5.246], [1.664, 6.571, 11.092], [4.334, 0.694, 11.637], [9.357, 4.074, 5.693], [6.7, 7.83, 8.159], [0.802, 9.751, 7.173], [0.839, 6.72, 9.713], [0.252, 5.694, 8.654], [4.373, 0.968, 5.595], [9.897, 6.681, 7.654], [2.63, 5.498, 5.711], [7.385, 5.441, 9.116], [3.447, 0.871, 8.596], [7.974, 1.724, 12.092], [0.624, 9.882, 9.817], [4.502, 4.723, 12.73], [8.004, 4.336, 11.4], [7.42, 2.819, 6.415], [1.883, 1.278, 8.413], [2.341, 3.402, 11.663], [0.444, 3.66, 5.605], [4.423, 2.023, 8.031], [1.805, 4.212, 6.337], [0.62, 0.262, 8.412], [8.897, 0.774, 15.684], [3.784, 10.035, 7.735], [9.432, 7.019, 6.114], [6.34, 7.835, 6.581], [5.799, 0.046, 11.692], [9.834, 4.673, 9.511], [6.794, 6.902, 9.496], [0.979, 5.597, 12.213], [8.34, 2.939, 5.007], [7.462, 1.465, 7.348], [7.996, 9.63, 12.37], [3.685, 0.562, 10.17], [3.972, 3.66, 11.688], [8.297, 4.295, 9.795], [8.398, 8.074, 12.087], [3.541, 6.37, 6.759], [8.438, 3.956, 7.091], [1.458, 3.683, 14.101], [2.795, 9.296, 5.437], [1.111, 3.98, 12.528], [5.598, 9.187, 6.017], [9.963, 8.282, 11.668], [0.24, 7.899, 5.57], [0.741, 9.206, 11.289], [7.807, 3.153, 21.975], [5.057, 3.115, 18.169], [2.341, 6.498, 19.815], [8.927, 10.162, 18.285], [7.806, 10.154, 21.976], [3.968, 1.399, 22.472], [1.147, 4.693, 19.942], [1.303, 6.648, 23.567], [7.85, 1.401, 23.932], [10.335, 6.65, 22.173], [10.334, 3.15, 22.175], [9.922, 3.232, 19.658], [2.598, 4.899, 23.943], [1.303, 3.148, 23.568], [1.348, 9.986, 18.207], [3.576, 1.436, 16.67], [6.317, 6.126, 19.118], [7.85, 4.9, 23.93], [6.557, 3.148, 23.562], [3.868, 8.255, 20.314], [9.22, 4.899, 22.46], [2.593, 3.36, 19.434], [4.162, 3.408, 16.377], [7.845, 10.38, 19.945], [0.157, 1.398, 23.988], [9.786, 8.757, 16.376], [8.398, 3.228, 18.443], [5.411, 1.398, 23.993], [1.316, 8.286, 20.108], [6.379, 1.227, 19.769], [1.303, 10.148, 23.568], [0.156, 4.9, 23.989], [2.557, 6.652, 21.986], [6.421, 0.632, 16.963], [2.577, 6.266, 16.558], [8.844, 4.972, 20.362], [5.002, 1.053, 18.297], [10.333, 10.148, 22.177], [8.989, 7.015, 18.137], [0.936, 2.302, 18.806], [5.081, 10.148, 22.18], [6.557, 6.647, 23.561], [2.598, 1.402, 23.945], [5.41, 8.397, 23.993], [5.324, 7.86, 18.425], [9.22, 1.399, 22.46], [2.658, 4.197, 17.616], [2.555, 3.153, 21.985], [7.808, 6.652, 21.975], [8.029, 6.837, 19.806], [1.182, 6.87, 18.032], [2.598, 8.401, 23.942], [3.97, 8.398, 22.471], [9.179, 8.523, 20.324], [10.447, 8.442, 18.49], [5.41, 4.898, 23.993], [7.849, 8.4, 23.93], [7.604, 5.299, 15.961], [2.653, 9.822, 19.754], [7.994, 9.785, 16.588], [0.156, 8.397, 23.99], [5.081, 3.148, 22.18], [6.302, 8.431, 16.711], [6.557, 10.147, 23.562], [9.221, 8.398, 22.46], [3.448, 10.443, 12.813], [8.173, 3.707, 13.865], [3.696, 6.674, 18.254], [5.082, 6.648, 22.178], [3.968, 4.898, 22.472], [2.555, 10.154, 21.986], [3.785, 4.843, 20.34], [10.227, 3.193, 12.208], [6.725, 8.689, 19.609], [4.077, 5.287, 15.63], [9.289, 6.577, 15.596], [0.019, 3.221, 15.953], [6.52, 3.804, 19.866], [6.152, 5.28, 14.121], [5.741, 3.169, 15.269], [9.182, 1.455, 20.41], [4.163, 9.684, 18.221], [3.02, 8.018, 15.773], [0.636, 0.948, 16.477], [0.767, 4.087, 15.246], [0.908, 5.429, 15.577], [2.1, 0.011, 13.27], [3.483, 1.329, 19.933], [8.143, 7.175, 13.399], [4.088, 9.83, 15.509], [1.951, 0.162, 14.6], [7.896, 2.904, 16.099]]}, "structure_after_r2SCAN": {"cell_angstrom": [10.5, 10.5, 29.0], "elements": "O O O O O O Si O Si Si Si O O O O O Si Si Si O O O O O O Si Si Si O O O Si O O O O Si O O O O Si O O O O Si Si O O Si Si O O Si O O O O O Si Si Si Si O O O Si O O O Si O O Hf O O Hf O Hf O O O Hf O Hf O O O O Hf O Hf Hf Hf Hf O O O O O O Hf O O O Hf O Hf O O O O Hf O O Hf Hf O O O Hf O O Hf O Hf O O O Hf Hf O O O Hf Hf O O O O Hf O O O O O La O La La O O O O La B O B O O La O La", "tags": "10111001101101000101001001100010000101111001000010001111001111100101010121112212222122111221211121121122211112112222121221122112211122122111222111111111111111111111", "positions_angstrom": [[7.693, 0.256, 9.92], [5.072, 6.774, 6.304], [5.284, 6.561, 9.931], [7.968, 2.766, 9.43], [1.925, 8.146, 11.522], [7.881, 7.636, 5.967], [1.552, 8.604, 6.31], [7.552, 7.63, 10.713], [4.147, 5.46, 9.616], [4.148, 9.952, 6.142], [8.56, 3.314, 12.439], [2.982, 5.94, 10.586], [2.979, 3.093, 6.212], [4.542, 2.258, 12.091], [3.766, 5.393, 8.034], [9.77, 1.144, 8.399], [4.413, 2.364, 6.443], [7.372, 0.433, 11.532], [8.202, 1.289, 8.803], [4.426, 3.965, 10.162], [1.189, 4.68, 7.793], [5.832, 3.13, 6.135], [0.984, 10.431, 12.365], [2.469, 7.542, 7.174], [9.342, 5.638, 5.246], [1.643, 6.617, 11.074], [4.324, 0.751, 11.622], [9.357, 4.074, 5.693], [6.7, 7.83, 8.159], [0.802, 9.751, 7.173], [0.82, 6.747, 9.693], [0.252, 5.694, 8.654], [4.373, 0.968, 5.595], [9.897, 6.681, 7.654], [2.63, 5.498, 5.711], [7.419, 5.473, 9.069], [3.447, 0.871, 8.596], [7.922, 1.828, 12.123], [0.662, 9.892, 9.795], [4.394, 4.814, 12.682], [7.996, 4.389, 11.335], [7.42, 2.819, 6.415], [1.883, 1.278, 8.413], [2.278, 3.389, 11.762], [0.444, 3.66, 5.605], [4.423, 2.023, 8.031], [1.805, 4.212, 6.337], [0.62, 0.262, 8.412], [8.95, 1.429, 15.444], [3.784, 10.035, 7.735], [9.432, 7.019, 6.114], [6.34, 7.835, 6.581], [5.792, 0.115, 11.728], [9.854, 4.653, 9.497], [6.792, 6.904, 9.486], [0.937, 5.642, 12.17], [8.34, 2.939, 5.007], [7.462, 1.465, 7.348], [8.004, 9.724, 12.374], [3.702, 0.575, 10.157], [3.901, 3.696, 11.706], [8.307, 4.306, 9.746], [8.396, 8.177, 12.02], [3.541, 6.37, 6.759], [8.438, 3.956, 7.091], [1.387, 3.956, 14.212], [2.795, 9.296, 5.437], [1.068, 4.06, 12.582], [5.598, 9.187, 6.017], [9.937, 8.35, 11.563], [0.24, 7.899, 5.57], [0.748, 9.25, 11.275], [7.761, 3.916, 21.684], [5.194, 3.814, 17.734], [2.314, 7.243, 19.503], [8.888, 10.809, 17.971], [7.761, 10.917, 21.685], [3.923, 2.163, 22.182], [1.098, 5.456, 19.681], [1.257, 7.412, 23.277], [7.805, 2.165, 23.642], [10.289, 7.414, 21.883], [10.288, 3.913, 21.885], [9.865, 3.989, 19.419], [2.552, 5.662, 23.653], [1.258, 3.912, 23.277], [1.284, 10.733, 17.888], [3.455, 2.138, 16.469], [6.282, 6.873, 18.849], [7.804, 5.664, 23.64], [6.512, 3.911, 23.271], [3.816, 9.014, 20.029], [9.175, 5.663, 22.169], [2.518, 4.101, 19.189], [4.093, 4.08, 16.042], [7.831, 11.118, 19.642], [0.111, 2.162, 23.697], [9.637, 9.243, 16.082], [8.319, 3.946, 18.261], [5.365, 2.161, 23.703], [1.28, 9.025, 19.784], [6.349, 1.949, 19.484], [1.258, 10.911, 23.277], [0.111, 5.663, 23.699], [2.511, 7.416, 21.696], [6.369, 1.256, 16.685], [2.629, 6.993, 16.246], [8.789, 5.73, 20.1], [4.987, 1.787, 18.03], [10.287, 10.912, 21.886], [9.017, 7.621, 17.963], [0.876, 3.054, 18.546], [5.036, 10.912, 21.89], [6.512, 7.411, 23.27], [2.552, 2.165, 23.654], [5.364, 9.161, 23.702], [5.298, 8.587, 18.151], [9.175, 2.162, 22.17], [2.661, 4.899, 17.376], [2.51, 3.917, 21.694], [7.762, 7.416, 21.684], [7.966, 7.604, 19.574], [1.173, 7.579, 17.704], [2.552, 9.164, 23.651], [3.924, 9.162, 22.18], [9.151, 9.28, 20.041], [10.418, 9.151, 18.184], [5.365, 5.662, 23.702], [7.804, 9.164, 23.639], [7.379, 5.785, 15.767], [2.602, 10.57, 19.436], [8.018, 10.408, 16.25], [0.11, 9.161, 23.699], [5.036, 3.912, 21.89], [6.248, 9.116, 16.436], [6.512, 10.911, 23.272], [9.175, 9.162, 22.169], [3.37, 10.527, 12.736], [8.084, 3.995, 13.783], [3.682, 7.41, 17.973], [5.036, 7.411, 21.888], [3.923, 5.662, 22.181], [2.51, 10.918, 21.695], [3.758, 5.582, 20.044], [10.194, 3.245, 12.306], [6.695, 9.42, 19.35], [4.116, 5.973, 15.354], [9.228, 6.924, 15.636], [-0.229, 4.196, 15.943], [6.43, 4.58, 19.577], [6.182, 5.699, 13.804], [5.607, 3.634, 14.946], [9.17, 2.17, 20.122], [4.134, 10.416, 17.95], [3.07, 8.718, 15.48], [0.692, 1.824, 16.198], [0.701, 4.772, 15.163], [1.03, 6.103, 15.206], [2.026, 0.268, 13.182], [3.451, 2.098, 19.64], [8.152, 7.291, 13.326], [4.152, 10.554, 15.308], [1.921, 0.777, 14.416], [7.696, 3.425, 16.006]]}, "run_times": ["melt and quench of 2 cells with the learned potential PET-MAD, 64 runs (164 atoms): 2,073 to 5,187 s each on 4 vCPUs (AMD EPYC, Intel Xeon).", "r²SCAN relaxation, 127 runs (164 atoms): 141 to 1,256 s each on 16 vCPUs (AMD EPYC, Intel Xeon).", "HSE06 single point, 4 runs (164 atoms): 614 to 1,033 s each on 16 vCPUs (Intel Xeon)."]}